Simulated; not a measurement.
{"series": "Nb adatoms at steps of Ag", "what_changes": "the step", "about": "These values are gathered from the members' own records, and the series may have further members that aren't given here. A pair of members is compared in the methods that have both. The methods disagree on it if two put it in opposite orders, each by more than any stated margin, and it's otherwise too close to tell if one is within that margin. Signs are counted likewise. A percentage is null where the mean size is within the margin. Agreement between methods doesn't show that they're right.", "quantities": [{"quantity": "barrier for hopping along the step's foot, in eV", "methods_and_checks": ["Plane-wave PAW in the DFT code. Sites and paths were searched on a learned potential that was corrected to each member's first method, and were converged in every semilocal one, while any hybrid's values are single points. The steps lie only four to six rows apart, and wider terraces weren't tried. That, the slab's thinness and its k-mesh can each move a small value by a large part of itself. A barrier for hopping is the highest saddle on the lowest route that was found from the adatom's lowest site to a copy of it, less that site's energy. Against 5 measured barriers along steps, r²SCAN+rVV10's median error is 35% (0.27 eV), and against 10 measured Ehrlich–Schwoebel barriers it is 0.15 eV (120% of their mean size), with 0.68 eV the worst. PBEsol's are 39% and 136%, and RPBE's 30% and 98%. Always guessing the median measured value would err by 18% and 0.05 eV (44%), so both miss our marks. It was noticed afterwards that one measured descent probably counts from a trap at the step's brink. Counted so, r²SCAN+rVV10's median error falls to 0.10 eV (85%), which still misses. Real steps have kinks, at which descent can be easier."], "members": [{"member": "a B step (with a triangular microfacet) of Ag(111)", "note": "Its own record lists a doubt, and the adatom is only metastable on the surface.", "r²SCAN+rVV10": 0.255, "PBEsol": 0.299, "RPBE": 0.241}, {"member": "a close-packed step of Ag(100)", "note": "Its own record lists a doubt, and the adatom is only metastable on the surface.", "r²SCAN+rVV10": 0.341, "PBEsol": 0.431, "RPBE": 0.337}, {"member": "an A step (with a square microfacet) of Ag(111)", "note": "Its own record lists a doubt, and the adatom is only metastable on the surface.", "r²SCAN+rVV10": 0.329, "PBEsol": 0.401, "RPBE": 0.326}], "agreement": {"margin": 0.02, "all methods": {"on_each_member's_sign": {"agree": 3, "disagree": 0}, "on_each_pair's_order": {"agree": 2, "disagree": 0, "too_close_to_tell": 1}}, "PBEsol against r²SCAN+rVV10": {"on_each_member's_sign": {"agree": 3, "disagree": 0}, "on_each_pair's_order": {"agree": 2, "disagree": 0, "too_close_to_tell": 1}, "mean_difference": 0.0687, "mean_absolute_difference_as_percent_of_the_mean_size": 22.3, "mean_absolute_difference_in_changes_between_members_as_percent_of_their_mean_size": 53.5}, "RPBE against r²SCAN+rVV10": {"on_each_member's_sign": {"agree": 3, "disagree": 0}, "on_each_pair's_order": {"agree": 2, "disagree": 0, "too_close_to_tell": 1}, "mean_difference": -0.007, "mean_absolute_difference_as_percent_of_the_mean_size": 2.3, "mean_absolute_difference_in_changes_between_members_as_percent_of_their_mean_size": 12.8}}}, {"quantity": "Ehrlich–Schwoebel barrier, by a hop, in eV", "methods_and_checks": ["Plane-wave PAW in the DFT code. Sites and paths were searched on a learned potential that was corrected to each member's first method, and were converged in every semilocal one, while any hybrid's values are single points. The steps lie only four to six rows apart, and wider terraces weren't tried. That, the slab's thinness and its k-mesh can each move a small value by a large part of itself. An Ehrlich–Schwoebel barrier is the descent's saddle less that of the terrace's hop. Against 5 measured barriers along steps, r²SCAN+rVV10's median error is 35% (0.27 eV), and against 10 measured Ehrlich–Schwoebel barriers it is 0.15 eV (120% of their mean size), with 0.68 eV the worst. PBEsol's are 39% and 136%, and RPBE's 30% and 98%. Always guessing the median measured value would err by 18% and 0.05 eV (44%), so both miss our marks. It was noticed afterwards that one measured descent probably counts from a trap at the step's brink. Counted so, r²SCAN+rVV10's median error falls to 0.10 eV (85%), which still misses. Real steps have kinks, at which descent can be easier."], "members": [{"member": "a B step (with a triangular microfacet) of Ag(111)", "note": "Its own record lists a doubt, and the adatom is only metastable on the surface.", "r²SCAN+rVV10": 0.651, "PBEsol": 0.738, "RPBE": 0.577}, {"member": "a close-packed step of Ag(100)", "note": "Its own record lists a doubt, and the adatom is only metastable on the surface.", "r²SCAN+rVV10": 0.465, "PBEsol": 0.544, "RPBE": 0.385}, {"member": "an A step (with a square microfacet) of Ag(111)", "note": "Its own record lists a doubt, and the adatom is only metastable on the surface.", "r²SCAN+rVV10": 0.683, "PBEsol": 0.811, "RPBE": 0.627}], "agreement": {"margin": 0.02, "all methods": {"on_each_member's_sign": {"agree": 3, "disagree": 0}, "on_each_pair's_order": {"agree": 3, "disagree": 0}}, "PBEsol against r²SCAN+rVV10": {"on_each_member's_sign": {"agree": 3, "disagree": 0}, "on_each_pair's_order": {"agree": 3, "disagree": 0}, "mean_difference": 0.098, "mean_absolute_difference_as_percent_of_the_mean_size": 16.3, "mean_absolute_difference_in_changes_between_members_as_percent_of_their_mean_size": 22.5}, "RPBE against r²SCAN+rVV10": {"on_each_member's_sign": {"agree": 3, "disagree": 0}, "on_each_pair's_order": {"agree": 3, "disagree": 0}, "mean_difference": -0.07, "mean_absolute_difference_as_percent_of_the_mean_size": 11.7, "mean_absolute_difference_in_changes_between_members_as_percent_of_their_mean_size": 11.0}}}, {"quantity": "Ehrlich–Schwoebel barrier, by exchange, in eV", "methods_and_checks": ["Plane-wave PAW in the DFT code. Sites and paths were searched on a learned potential that was corrected to each member's first method, and were converged in every semilocal one, while any hybrid's values are single points. The steps lie only four to six rows apart, and wider terraces weren't tried. That, the slab's thinness and its k-mesh can each move a small value by a large part of itself. An Ehrlich–Schwoebel barrier is the descent's saddle less that of the terrace's hop. Against 5 measured barriers along steps, r²SCAN+rVV10's median error is 35% (0.27 eV), and against 10 measured Ehrlich–Schwoebel barriers it is 0.15 eV (120% of their mean size), with 0.68 eV the worst. PBEsol's are 39% and 136%, and RPBE's 30% and 98%. Always guessing the median measured value would err by 18% and 0.05 eV (44%), so both miss our marks. It was noticed afterwards that one measured descent probably counts from a trap at the step's brink. Counted so, r²SCAN+rVV10's median error falls to 0.10 eV (85%), which still misses. Real steps have kinks, at which descent can be easier."], "members": [{"member": "a B step (with a triangular microfacet) of Ag(111)", "note": "Its own record lists a doubt, and the adatom is only metastable on the surface.", "r²SCAN+rVV10": -0.008, "PBEsol": -0.033, "RPBE": -0.058}, {"member": "a close-packed step of Ag(100)", "note": "Its own record lists a doubt, and the adatom is only metastable on the surface.", "r²SCAN+rVV10": -0.196, "PBEsol": -0.328, "RPBE": -0.313}, {"member": "an A step (with a square microfacet) of Ag(111)", "note": "Its own record lists a doubt, and the adatom is only metastable on the surface.", "r²SCAN+rVV10": 0.131, "PBEsol": 0.084, "RPBE": 0.003}], "agreement": {"margin": 0.02, "all methods": {"on_each_member's_sign": {"agree": 1, "disagree": 0, "too_close_to_tell": 2}, "on_each_pair's_order": {"agree": 3, "disagree": 0}}, "PBEsol against r²SCAN+rVV10": {"on_each_member's_sign": {"agree": 2, "disagree": 0, "too_close_to_tell": 1}, "on_each_pair's_order": {"agree": 3, "disagree": 0}, "mean_difference": -0.068, "mean_absolute_difference_as_percent_of_the_mean_size": 60.9, "mean_absolute_difference_in_changes_between_members_as_percent_of_their_mean_size": 32.7}, "RPBE against r²SCAN+rVV10": {"on_each_member's_sign": {"agree": 1, "disagree": 0, "too_close_to_tell": 2}, "on_each_pair's_order": {"agree": 3, "disagree": 0}, "mean_difference": -0.0983, "mean_absolute_difference_as_percent_of_the_mean_size": 88.1, "mean_absolute_difference_in_changes_between_members_as_percent_of_their_mean_size": 23.9}}}, {"quantity": "energy at the step's foot, from the terrace, in eV", "methods_and_checks": ["Plane-wave PAW in the DFT code. Sites and paths were searched on a learned potential that was corrected to each member's first method, and were converged in every semilocal one, while any hybrid's values are single points. The steps lie only four to six rows apart, and wider terraces weren't tried. That, the slab's thinness and its k-mesh can each move a small value by a large part of itself. It is negative where the step's foot binds the adatom more strongly than the terrace does. It wasn't checked against measurements."], "members": [{"member": "a B step (with a triangular microfacet) of Ag(111)", "note": "Its own record lists a doubt, and the adatom is only metastable on the surface.", "PBEsol": -0.974, "RPBE": -0.71}, {"member": "a close-packed step of Ag(100)", "note": "Its own record lists a doubt, and the adatom is only metastable on the surface.", "r²SCAN+rVV10": -0.546, "PBEsol": -0.602, "RPBE": -0.429}, {"member": "an A step (with a square microfacet) of Ag(111)", "note": "Its own record lists a doubt, and the adatom is only metastable on the surface.", "r²SCAN+rVV10": -0.871, "PBEsol": -0.99, "RPBE": -0.724}], "agreement": {"margin": 0.02, "all methods": {"on_each_member's_sign": {"agree": 3, "disagree": 0}, "on_each_pair's_order": {"agree": 2, "disagree": 0, "too_close_to_tell": 1}}, "RPBE against PBEsol": {"on_each_member's_sign": {"agree": 3, "disagree": 0}, "on_each_pair's_order": {"agree": 2, "disagree": 0, "too_close_to_tell": 1}, "mean_difference": 0.234, "mean_absolute_difference_as_percent_of_the_mean_size": 27.4, "mean_absolute_difference_in_changes_between_members_as_percent_of_their_mean_size": 24.0}, "r²SCAN+rVV10 against PBEsol": {"on_each_member's_sign": {"agree": 2, "disagree": 0}, "on_each_pair's_order": {"agree": 1, "disagree": 0}, "mean_difference": 0.0875, "mean_absolute_difference_as_percent_of_the_mean_size": 11.0, "mean_absolute_difference_in_changes_between_members_as_percent_of_their_mean_size": 16.2}}}, {"quantity": "adsorption energy at the step's foot, in eV", "methods_and_checks": ["Plane-wave PAW in the DFT code. Sites and paths were searched on a learned potential that was corrected to each member's first method, and were converged in every semilocal one, while any hybrid's values are single points. The steps lie only four to six rows apart, and wider terraces weren't tried. That, the slab's thinness and its k-mesh can each move a small value by a large part of itself. An adsorption energy is from the clean slab and the free atom, and is negative where the atom binds. Against 26 measured adsorption energies of metal atoms, nearly all on metals, r²SCAN+rVV10's median error is 26% (0.53 eV; always guessing the measured median gives 15%), and it binds too strongly in 21. That misses our mark of 10%."], "members": [{"member": "a B step (with a triangular microfacet) of Ag(111)", "note": "Its own record lists a doubt, and the adatom is only metastable on the surface.", "r²SCAN+rVV10": -3.522, "PBEsol": -4.188, "RPBE": -2.99}, {"member": "a close-packed step of Ag(100)", "note": "Its own record lists a doubt, and the adatom is only metastable on the surface.", "r²SCAN+rVV10": -3.426, "PBEsol": -4.101, "RPBE": -2.868}, {"member": "an A step (with a square microfacet) of Ag(111)", "note": "Its own record lists a doubt, and the adatom is only metastable on the surface.", "r²SCAN+rVV10": -3.518, "PBEsol": -4.177, "RPBE": -2.976}], "agreement": {"margin": 0.02, "all methods": {"on_each_member's_sign": {"agree": 3, "disagree": 0}, "on_each_pair's_order": {"agree": 2, "disagree": 0, "too_close_to_tell": 1}}, "PBEsol against r²SCAN+rVV10": {"on_each_member's_sign": {"agree": 3, "disagree": 0}, "on_each_pair's_order": {"agree": 2, "disagree": 0, "too_close_to_tell": 1}, "mean_difference": -0.667, "mean_absolute_difference_as_percent_of_the_mean_size": 19.1, "mean_absolute_difference_in_changes_between_members_as_percent_of_their_mean_size": 16.7}, "RPBE against r²SCAN+rVV10": {"on_each_member's_sign": {"agree": 3, "disagree": 0}, "on_each_pair's_order": {"agree": 2, "disagree": 0, "too_close_to_tell": 1}, "mean_difference": 0.544, "mean_absolute_difference_as_percent_of_the_mean_size": 15.6, "mean_absolute_difference_in_changes_between_members_as_percent_of_their_mean_size": 27.1}}}]}